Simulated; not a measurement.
{"material": "amorphous La₀.₆Sc₀.₄O₁.₅ on SiGe", "family": "amorphous insulators on silicon, germanium and other cubic channels", "design": {"channel": "SiGe", "host": "La", "guest": "Sc", "share": 0.4, "nitrogen": 0}, "what": "one periodic stack of amorphous La₀.₆Sc₀.₄O₁.₅ and SiGe(001), with two interfaces", "formula": "La26Sc18Ge44O82Si44", "method": "A stack is periodic, with two abrupt interfaces on SiGe(001), and has no native oxide, interlayer, hydrogen or fixed charge. The insulator has just enough extra anions to take the electrons of the faces' cut bonds. The channel is an unstrained, ordered cell of eight atoms, and not a random alloy. The insulator was melted and quenched between the faces by the learned potential PET-MAD, with every mass set to 25 u, under restraints that keep the channel whole, its back bonds free of anions, the anions apart and the film unpolarised. Then r²SCAN relaxed it for up to about eight steps at one k-point, with the channel's inner planes held, and lined up the two sides by the potentials at their atoms. The insulator's edges are medians over 6 cells of the glass alone, which PET-MAD quenched and r²SCAN relaxed. They are from PBE0 with 1/ε∞ of exact exchange, in one snapshot of PET-MAD's zero-point and 300 K vibrations. The channel's edges are HSE06's at r²SCAN's lattice, with the valence edge raised as spin–orbit coupling raises r²SCAN's. The code is our DFT code, but for the channel's lattice and spin–orbit shift and the glass's ε∞, which are VASP's.", "check_against_measurements": {"summary": "This method failed its check, against internal photoemission from one group on 12 channels and photoemission from seven groups on silicon. Between channels, a change in the insulator's conduction edge over the channel's valence edge was 0.68 eV off (root mean square), where 0.5 was allowed and predicting no change gives 0.70. A change of insulator was 0.69 eV off for electrons, against 0.64, and 0.87 for holes, against 0.92. Without silica, both were about twice as far off as predicting no change. Against internal photoemission, the conduction edges of insulators other than silica lay 0.5 eV too low on silicon, on average, and 0.5 eV too high on germanium. Barriers for holes were 0.7 eV too high on average, and Al₂O₃'s and HfO₂'s on silicon 0.9 to 2.3 eV too high. Nine of the alloy channels weren't compared, SiGe among them. The channel's gap, which the barrier for electrons subtracts, is unchecked, as are the density, the permittivity and the bonds.", "properties": {}}, "caveats": ["The potential feels no long-range field, and it sets where the ions near the interface end up, and so the interface's dipole. Melting eight pairs again in r²SCAN moved their mean barriers by up to 0.7 eV, and the standard errors leave that out.", "A stack has a gap if r²SCAN gives it over 0.3 eV at its one k-point. The others are averaged in, and the mean is unsound if they are the majority.", "By our own rule, a cell is partly crystallised if its cations' strongest Bragg peak is over half a perfect crystal's. Glassy ones have 0.15 to 0.4 of it, and some lie between.", "The hybrid's gaps of these glasses can miss those of real films by about 2 eV either way. Silica's is 9.9 eV against a measured 8.9 (Afanas'ev and Stesmans, 2000)."], "this_stack": {"electron_barrier_ev": 2.034, "hole_barrier_ev": 2.458, "r2scan_gap_at_one_k_point_ev": 1.095}, "mean_of_all_stacks": {"electron_barrier_ev": 2.209, "hole_barrier_ev": 2.282, "percent_with_a_gap": 70.0}, "partly_crystallised": false, "strongest_bragg_peak_of_the_cations": 0.232, "mean_atom_of_the_channel_faces": {"bonds_to_insulator_anions": 2.0, "bonds_to_insulator_cations": 0.0, "bonds_along_the_face": 0.0, "share_with_under_four_bonds": 0.0}, "largest_force_left_ev_angstrom": 0.057, "quench_ps": 14.1, "structure_from_learned_potential": {"lattice_angstrom": [[11.106, 0.0, 0.0], [0.0, 11.106, 0.0], [0.0, 0.0, 31.78]], "sites_fractional": [["Si", 0.0498, 0.02, 0.4388], ["Ge", 0.2244, 0.2551, 0.4269], ["Si", 0.0268, 0.5148, 0.4334], ["Ge", 0.2412, 0.7273, 0.4319], ["Si", 0.5178, 0.0289, 0.4419], ["Ge", 0.7398, 0.2343, 0.4431], ["Si", 0.5291, 0.522, 0.4442], ["Ge", 0.7296, 0.7419, 0.4345], ["Si", 0.1107, 0.3834, 0.3841], ["Ge", 0.3835, 0.1321, 0.3943], ["Si", 0.1302, 0.8773, 0.3917], ["Ge", 0.3899, 0.6133, 0.3939], ["Si", 0.6268, 0.3783, 0.3984], ["Ge", 0.8842, 0.1167, 0.3994], ["Si", 0.6124, 0.8838, 0.3946], ["Ge", 0.8806, 0.6279, 0.3948], ["Si", 0.9933, 0.2429, 0.349], ["Ge", 0.2547, 0.0043, 0.3495], ["Si", 0.0035, 0.753, 0.3499], ["Ge", 0.2528, 0.5034, 0.3478], ["Si", 0.5081, 0.2565, 0.351], ["Ge", 0.7489, 0.0016, 0.3519], ["Si", 0.5014, 0.7509, 0.3503], ["Ge", 0.7491, 0.5004, 0.3515], ["Si", 0.1223, 0.125, 0.3058], ["Ge", 0.3778, 0.375, 0.3058], ["Si", 0.1223, 0.625, 0.3058], ["Ge", 0.3778, 0.875, 0.3058], ["Si", 0.6223, 0.125, 0.3058], ["Ge", 0.8778, 0.375, 0.3058], ["Si", 0.6223, 0.625, 0.3058], ["Ge", 0.8778, 0.875, 0.3058], ["Si", 0.0027, 0.0, 0.2621], ["Ge", 0.2472, 0.25, 0.2621], ["Si", 0.0027, 0.5, 0.2621], ["Ge", 0.2472, 0.75, 0.2621], ["Si", 0.5027, 0.0, 0.2621], ["Ge", 0.7472, 0.25, 0.2621], ["Si", 0.5027, 0.5, 0.2621], ["Ge", 0.7472, 0.75, 0.2621], ["Si", 0.1223, 0.375, 0.2184], ["Ge", 0.3778, 0.125, 0.2184], ["Si", 0.1223, 0.875, 0.2184], ["Ge", 0.3778, 0.625, 0.2184], ["Si", 0.6223, 0.375, 0.2184], ["Ge", 0.8778, 0.125, 0.2184], ["Si", 0.6223, 0.875, 0.2184], ["Ge", 0.8778, 0.625, 0.2184], ["Si", 0.0027, 0.25, 0.1747], ["Ge", 0.2472, 0.0, 0.1747], ["Si", 0.0027, 0.75, 0.1747], ["Ge", 0.2472, 0.5, 0.1747], ["Si", 0.5027, 0.25, 0.1747], ["Ge", 0.7472, 0.0, 0.1747], ["Si", 0.5027, 0.75, 0.1747], ["Ge", 0.7472, 0.5, 0.1747], ["Si", 0.1223, 0.125, 0.1311], ["Ge", 0.3778, 0.375, 0.1311], ["Si", 0.1223, 0.625, 0.1311], ["Ge", 0.3778, 0.875, 0.1311], ["Si", 0.6223, 0.125, 0.1311], ["Ge", 0.8778, 0.375, 0.1311], ["Si", 0.6223, 0.625, 0.1311], ["Ge", 0.8778, 0.875, 0.1311], ["Si", 0.0023, 0.001, 0.0858], ["Ge", 0.2507, 0.2496, 0.0884], ["Si", 0.0017, 0.4999, 0.0889], ["Ge", 0.2538, 0.7477, 0.0848], ["Si", 0.5069, 0.9962, 0.0873], ["Ge", 0.7467, 0.2529, 0.0857], ["Si", 0.5046, 0.498, 0.0863], ["Ge", 0.7486, 0.7517, 0.0859], ["Si", 0.1235, 0.3767, 0.0471], ["Ge", 0.3932, 0.1334, 0.046], ["Si", 0.1257, 0.8765, 0.0419], ["Ge", 0.3934, 0.6251, 0.04], ["Si", 0.6198, 0.3752, 0.0401], ["Ge", 0.8783, 0.1303, 0.0418], ["Si", 0.6246, 0.8765, 0.0404], ["Ge", 0.8809, 0.621, 0.0442], ["Si", 0.022, 0.2444, 0.0023], ["Ge", 0.2491, 0.0299, 0.0031], ["Si", 0.0271, 0.7208, 0.0027], ["Ge", 0.2398, 0.5079, 0.0022], ["Si", 0.522, 0.2309, 0.9959], ["Ge", 0.736, 0.0228, 0.9962], ["Si", 0.532, 0.734, 0.9944], ["Ge", 0.7371, 0.5169, 0.9973], ["Sc", 0.2484, 0.8754, 0.5266], ["O", 0.6327, 0.2256, 0.6548], ["O", 0.6701, 0.7475, 0.8512], ["O", 0.6511, 0.9953, 0.5862], ["Sc", 0.5461, 0.4906, 0.55], ["O", 0.3531, 0.2887, 0.8705], ["O", 0.9363, 0.5576, 0.8833], ["O", 0.5395, 0.6736, 0.6627], ["O", 0.8325, 0.9012, 0.7403], ["O", 0.185, 0.8403, 0.7659], ["Sc", 0.7328, 0.8044, 0.7895], ["La", 0.367, 0.2041, 0.5175], ["O", 0.1332, 0.6901, 0.8381], ["O", 0.5319, 0.2597, 0.8089], ["La", 0.0087, 0.5435, 0.8131], ["O", 0.803, 0.9789, 0.9484], ["La", 0.9753, 0.9473, 0.6853], ["O", 0.7739, 0.8043, 0.4831], ["La", 0.5862, 0.8633, 0.5333], ["O", 0.9957, 0.4418, 0.4756], ["O", 0.2301, 0.0537, 0.5472], ["O", 0.8574, 0.6732, 0.7852], ["O", 0.2072, 0.5012, 0.7849], ["La", 0.5522, 0.2758, 0.8875], ["O", 0.9974, 0.304, 0.9569], ["La", 0.6136, 0.8885, 0.6858], ["O", 0.1303, 0.4604, 0.6377], ["O", 0.0191, 0.5053, 0.5596], ["O", 0.5127, 0.5606, 0.7909], ["O", 0.979, 0.1177, 0.7266], ["La", 0.8575, 0.6543, 0.7104], ["O", 0.9338, 0.0507, 0.8176], ["La", 0.3053, 0.0221, 0.6206], ["O", 0.4663, 0.7933, 0.9551], ["Sc", 0.6757, 0.3982, 0.6691], ["La", 0.2014, 0.4941, 0.5202], ["O", 0.454, 0.9883, 0.4859], ["O", 0.2597, 0.6991, 0.6334], ["O", 0.849, 0.7618, 0.571], ["La", 0.1698, 0.5091, 0.7106], ["O", 0.1869, 0.0118, 0.6833], ["O", 0.0988, 0.0967, 0.8844], ["O", 0.8793, 0.5692, 0.6333], ["La", 0.1976, 0.6383, 0.9053], ["O", 0.0707, 0.3589, 0.8694], ["O", 0.8629, 0.3371, 0.6669], ["Sc", 0.9436, 0.3044, 0.7211], ["O", 0.924, 0.8715, 0.8803], ["O", 0.2873, 0.0351, 0.9491], ["O", 0.9773, 0.489, 0.7368], ["La", 0.7739, 0.0312, 0.8728], ["O", 0.0399, 0.9504, 0.4833], ["La", 0.3173, 0.6938, 0.7989], ["O", 0.9668, 0.7623, 0.959], ["O", 0.9003, 0.2885, 0.5732], ["Sc", 0.4287, 0.7139, 0.6121], ["O", 0.2649, 0.3342, 0.4734], ["Sc", 0.1747, 0.145, 0.7324], ["Sc", 0.9269, 0.8344, 0.5172], ["La", 0.0194, 0.1138, 0.5493], ["O", 0.3761, 0.1959, 0.6452], ["O", 0.6186, 0.6358, 0.4539], ["O", 0.7933, 0.4782, 0.9476], ["O", 0.64, 0.4564, 0.8595], ["Sc", 0.5281, 0.597, 0.7203], ["O", 0.2398, 0.3182, 0.5597], ["La", 0.3309, 0.3877, 0.6197], ["O", 0.386, 0.6532, 0.8702], ["O", 0.1339, 0.1369, 0.452], ["O", 0.6439, 0.6458, 0.9784], ["O", 0.5685, 0.0618, 0.7246], ["La", 0.4016, 0.916, 0.8998], ["O", 0.7907, 0.2763, 0.4931], ["La", 0.6677, 0.3986, 0.7865], ["O", 0.8446, 0.2411, 0.8751], ["Sc", 0.7458, 0.6139, 0.5912], ["O", 0.6422, 0.453, 0.6107], ["O", 0.8015, 0.8467, 0.6546], ["O", 0.0527, 0.734, 0.6843], ["Sc", 0.4847, 0.2069, 0.697], ["O", 0.4483, 0.2777, 0.9558], ["O", 0.2524, 0.4596, 0.9494], ["La", 0.4959, 0.0516, 0.7954], ["O", 0.5048, 0.3917, 0.7022], ["La", 0.2597, 0.8105, 0.6982], ["O", 0.4805, 0.4742, 0.4888], ["O", 0.347, 0.637, 0.7263], ["La", 0.1087, 0.9082, 0.8299], ["O", 0.7399, 0.5115, 0.5393], ["O", 0.5833, 0.6852, 0.5704], ["O", 0.4224, 0.8885, 0.6532], ["La", 0.6809, 0.2198, 0.5872], ["O", 0.6193, 0.1272, 0.4574], ["O", 0.1384, 0.6336, 0.9874], ["Sc", 0.8189, 0.926, 0.5978], ["O", 0.3541, 0.9145, 0.829], ["O", 0.1909, 0.8434, 0.9034], ["La", 0.2217, 0.2584, 0.9227], ["La", 0.0626, 0.6791, 0.6089], ["O", 0.3876, 0.8538, 0.5663], ["O", 0.1324, 0.6094, 0.4499], ["La", 0.0408, 0.9563, 0.9356], ["Sc", 0.9113, 0.3844, 0.9072], ["O", 0.8192, 0.2613, 0.7662], ["O", 0.5555, 0.0667, 0.8754], ["O", 0.3811, 0.5415, 0.5738], ["O", 0.5062, 0.3028, 0.5585], ["O", 0.1226, 0.1383, 0.9902], ["Sc", 0.5532, 0.6085, 0.85], ["O", 0.9709, 0.0206, 0.6134], ["O", 0.133, 0.306, 0.7125], ["O", 0.2963, 0.7611, 0.4819], ["O", 0.3538, 0.1778, 0.7451], ["O", 0.0982, 0.797, 0.5473], ["La", 0.3142, 0.3246, 0.8007], ["Sc", 0.8337, 0.0704, 0.7676], ["Sc", 0.9633, 0.4099, 0.6192], ["O", 0.6264, 0.1371, 0.9787], ["O", 0.1502, 0.1882, 0.7962], ["O", 0.7023, 0.5135, 0.7196], ["O", 0.6138, 0.7585, 0.7443], ["Sc", 0.8795, 0.4132, 0.5241], ["La", 0.8168, 0.7013, 0.9074], ["O", 0.6982, 0.9865, 0.8046], ["Sc", 0.0196, 0.2006, 0.8418], ["O", 0.8641, 0.9875, 0.5383]]}, "structure_after_r2scan": {"lattice_angstrom": [[11.106, 0.0, 0.0], [0.0, 11.106, 0.0], [0.0, 0.0, 31.78]], "sites_fractional": [["Si", 0.0454, 0.0087, 0.4388], ["Ge", 0.2172, 0.2496, 0.4278], ["Si", 0.0213, 0.519, 0.434], ["Ge", 0.2396, 0.7263, 0.4314], ["Si", 0.5157, 0.033, 0.4405], ["Ge", 0.7439, 0.2299, 0.4402], ["Si", 0.5232, 0.516, 0.442], ["Ge", 0.7208, 0.7393, 0.4332], ["Si", 0.1056, 0.3808, 0.386], ["Ge", 0.3794, 0.1347, 0.3942], ["Si", 0.1293, 0.8724, 0.391], ["Ge", 0.3851, 0.6112, 0.3934], ["Si", 0.6276, 0.3746, 0.3981], ["Ge", 0.8854, 0.1129, 0.3982], ["Si", 0.6074, 0.8822, 0.3941], ["Ge", 0.8769, 0.6309, 0.3946], ["Si", 0.9925, 0.2416, 0.3484], ["Ge", 0.2532, 0.0031, 0.3494], ["Si", 0.0014, 0.7516, 0.3491], ["Ge", 0.2484, 0.4991, 0.348], ["Si", 0.5067, 0.2556, 0.3505], ["Ge", 0.7471, 0.9987, 0.3513], ["Si", 0.4984, 0.7485, 0.3496], ["Ge", 0.7482, 0.4992, 0.3511], ["Si", 0.1223, 0.125, 0.3058], ["Ge", 0.3778, 0.375, 0.3058], ["Si", 0.1223, 0.625, 0.3058], ["Ge", 0.3778, 0.875, 0.3058], ["Si", 0.6223, 0.125, 0.3058], ["Ge", 0.8778, 0.375, 0.3058], ["Si", 0.6223, 0.625, 0.3058], ["Ge", 0.8778, 0.875, 0.3058], ["Si", 0.0027, 0.0, 0.2621], ["Ge", 0.2472, 0.25, 0.2621], ["Si", 0.0027, 0.5, 0.2621], ["Ge", 0.2472, 0.75, 0.2621], ["Si", 0.5027, 0.0, 0.2621], ["Ge", 0.7472, 0.25, 0.2621], ["Si", 0.5027, 0.5, 0.2621], ["Ge", 0.7472, 0.75, 0.2621], ["Si", 0.1223, 0.375, 0.2184], ["Ge", 0.3778, 0.125, 0.2184], ["Si", 0.1223, 0.875, 0.2184], ["Ge", 0.3778, 0.625, 0.2184], ["Si", 0.6223, 0.375, 0.2184], ["Ge", 0.8778, 0.125, 0.2184], ["Si", 0.6223, 0.875, 0.2184], ["Ge", 0.8778, 0.625, 0.2184], ["Si", 0.0027, 0.25, 0.1747], ["Ge", 0.2472, 0.0, 0.1747], ["Si", 0.0027, 0.75, 0.1747], ["Ge", 0.2472, 0.5, 0.1747], ["Si", 0.5027, 0.25, 0.1747], ["Ge", 0.7472, 0.0, 0.1747], ["Si", 0.5027, 0.75, 0.1747], ["Ge", 0.7472, 0.5, 0.1747], ["Si", 0.1223, 0.125, 0.1311], ["Ge", 0.3778, 0.375, 0.1311], ["Si", 0.1223, 0.625, 0.1311], ["Ge", 0.3778, 0.875, 0.1311], ["Si", 0.6223, 0.125, 0.1311], ["Ge", 0.8778, 0.375, 0.1311], ["Si", 0.6223, 0.625, 0.1311], ["Ge", 0.8778, 0.875, 0.1311], ["Si", 0.9994, 0.002, 0.0863], ["Ge", 0.249, 0.25, 0.0887], ["Si", 0.001, 0.4993, 0.0893], ["Ge", 0.2511, 0.748, 0.0847], ["Si", 0.5032, 0.9975, 0.0878], ["Ge", 0.7431, 0.2545, 0.0869], ["Si", 0.5002, 0.5006, 0.0865], ["Ge", 0.7476, 0.752, 0.0868], ["Si", 0.1201, 0.3741, 0.0471], ["Ge", 0.3845, 0.1291, 0.0458], ["Si", 0.1186, 0.8744, 0.042], ["Ge", 0.387, 0.6243, 0.0387], ["Si", 0.6127, 0.3731, 0.0416], ["Ge", 0.8708, 0.1294, 0.0433], ["Si", 0.6206, 0.8755, 0.0422], ["Ge", 0.8755, 0.6175, 0.0454], ["Si", 0.0133, 0.2414, 0.0041], ["Ge", 0.2383, 0.026, 0.003], ["Si", 0.0183, 0.7174, 0.0036], ["Ge", 0.2325, 0.5042, 0.0011], ["Si", 0.5123, 0.2299, 0.9973], ["Ge", 0.7261, 0.0224, 0.9985], ["Si", 0.5311, 0.7348, 0.9958], ["Ge", 0.7307, 0.5118, 0.9995], ["Sc", 0.2124, 0.8621, 0.5266], ["O", 0.6019, 0.2146, 0.6563], ["O", 0.6417, 0.7363, 0.8535], ["O", 0.6217, 0.9812, 0.582], ["Sc", 0.5206, 0.4756, 0.5491], ["O", 0.3277, 0.2774, 0.8705], ["O", 0.9249, 0.5519, 0.8869], ["O", 0.5089, 0.6596, 0.6634], ["O", 0.8, 0.8846, 0.7409], ["O", 0.1609, 0.8411, 0.7654], ["Sc", 0.6997, 0.79, 0.7904], ["La", 0.335, 0.1865, 0.5195], ["O", 0.1011, 0.6868, 0.8363], ["O", 0.5055, 0.2534, 0.8083], ["La", 0.9794, 0.5343, 0.8138], ["O", 0.7893, 0.9755, 0.9506], ["La", 0.9384, 0.9372, 0.6844], ["O", 0.756, 0.7956, 0.4832], ["La", 0.5473, 0.8461, 0.5301], ["O", 0.9802, 0.4554, 0.4771], ["O", 0.1944, 0.0371, 0.5491], ["O", 0.8185, 0.6526, 0.7864], ["O", 0.1767, 0.4893, 0.7871], ["La", 0.5276, 0.2651, 0.8877], ["O", 0.983, 0.2996, 0.9587], ["La", 0.582, 0.873, 0.6868], ["O", 0.098, 0.4413, 0.6406], ["O", 0.9927, 0.4877, 0.5624], ["O", 0.4814, 0.5517, 0.7942], ["O", 0.9466, 0.1029, 0.7282], ["La", 0.8237, 0.6401, 0.7111], ["O", 0.903, 0.0395, 0.8195], ["La", 0.2732, 0.011, 0.6211], ["O", 0.4753, 0.7949, 0.9549], ["Sc", 0.641, 0.3879, 0.6688], ["La", 0.1782, 0.4828, 0.523], ["O", 0.4512, 0.9999, 0.485], ["O", 0.23, 0.6765, 0.6334], ["O", 0.8274, 0.7454, 0.5704], ["La", 0.1402, 0.4924, 0.7121], ["O", 0.1531, 0.9989, 0.6827], ["O", 0.0697, 0.0914, 0.8866], ["O", 0.8453, 0.5545, 0.6345], ["La", 0.1529, 0.6334, 0.9055], ["O", 0.046, 0.3473, 0.8695], ["O", 0.8303, 0.3246, 0.669], ["Sc", 0.9125, 0.2912, 0.7232], ["O", 0.8955, 0.8606, 0.8825], ["O", 0.2723, 0.0263, 0.9491], ["O", 0.9457, 0.477, 0.7379], ["La", 0.7467, 0.0182, 0.8741], ["O", 0.0278, 0.9357, 0.4826], ["La", 0.2887, 0.6855, 0.8], ["O", 0.9566, 0.7504, 0.9591], ["O", 0.865, 0.2789, 0.5745], ["Sc", 0.3985, 0.7051, 0.6126], ["O", 0.2471, 0.3271, 0.4756], ["Sc", 0.1438, 0.1251, 0.7346], ["Sc", 0.9077, 0.8177, 0.5168], ["La", 0.9847, 0.1086, 0.5501], ["O", 0.3475, 0.1839, 0.6448], ["O", 0.6127, 0.6293, 0.4509], ["O", 0.7776, 0.4699, 0.9492], ["O", 0.6134, 0.4498, 0.8624], ["Sc", 0.4935, 0.584, 0.7207], ["O", 0.2099, 0.3048, 0.5619], ["La", 0.3059, 0.3796, 0.6215], ["O", 0.3557, 0.6552, 0.8725], ["O", 0.1332, 0.1232, 0.4519], ["O", 0.6428, 0.6445, 0.9813], ["O", 0.5352, 0.048, 0.7242], ["La", 0.3794, 0.8963, 0.8991], ["O", 0.8003, 0.2628, 0.4904], ["La", 0.6444, 0.3944, 0.7897], ["O", 0.8188, 0.2328, 0.8775], ["Sc", 0.7163, 0.6023, 0.5909], ["O", 0.611, 0.441, 0.61], ["O", 0.7663, 0.8344, 0.653], ["O", 0.0174, 0.7247, 0.6842], ["Sc", 0.4518, 0.1956, 0.6971], ["O", 0.437, 0.2768, 0.9576], ["O", 0.232, 0.4574, 0.9482], ["La", 0.4683, 0.0432, 0.796], ["O", 0.4606, 0.3848, 0.697], ["La", 0.2243, 0.7966, 0.6976], ["O", 0.4708, 0.472, 0.4865], ["O", 0.3144, 0.6262, 0.7278], ["La", 0.087, 0.9075, 0.8298], ["O", 0.715, 0.4986, 0.5392], ["O", 0.554, 0.6726, 0.5708], ["O", 0.3894, 0.8716, 0.6527], ["La", 0.6511, 0.2046, 0.5884], ["O", 0.6255, 0.1229, 0.4526], ["O", 0.1323, 0.633, 0.9897], ["Sc", 0.7868, 0.9105, 0.5955], ["O", 0.3308, 0.9042, 0.8286], ["O", 0.1653, 0.8374, 0.9034], ["La", 0.1975, 0.2521, 0.9224], ["La", 0.0297, 0.6606, 0.6095], ["O", 0.3557, 0.842, 0.5658], ["O", 0.1321, 0.6083, 0.4499], ["La", 0.018, 0.9514, 0.9371], ["Sc", 0.8918, 0.375, 0.909], ["O", 0.7927, 0.2493, 0.7696], ["O", 0.5302, 0.0554, 0.8759], ["O", 0.3528, 0.5262, 0.5716], ["O", 0.4821, 0.2883, 0.5563], ["O", 0.1109, 0.1338, 0.9911], ["Sc", 0.5217, 0.6, 0.8533], ["O", 0.9308, 0.013, 0.6139], ["O", 0.1019, 0.2901, 0.718], ["O", 0.2936, 0.7757, 0.4801], ["O", 0.3228, 0.1666, 0.7454], ["O", 0.0745, 0.7629, 0.5445], ["La", 0.2818, 0.3102, 0.801], ["Sc", 0.8031, 0.057, 0.7691], ["Sc", 0.9308, 0.3939, 0.6214], ["O", 0.6186, 0.1376, 0.9809], ["O", 0.1232, 0.1604, 0.7988], ["O", 0.6648, 0.4967, 0.7211], ["O", 0.5806, 0.7443, 0.7452], ["Sc", 0.8593, 0.4074, 0.5246], ["La", 0.7933, 0.6931, 0.9089], ["O", 0.6693, 0.9727, 0.8053], ["Sc", 0.989, 0.1899, 0.843], ["O", 0.8465, 0.9713, 0.5376]]}, "definitions": "The barrier for holes is the channel's valence edge less the insulator's, and that for electrons is the insulator's conduction edge less the channel's. By our own rule, the glass's valence edge passes over one filled level for every 20 anions, which in oxides usually puts it 0.2 to 0.7 eV under the highest, and with nitrogen can put it further. Its conduction edge passes over up to as many empty levels that are spread over fewer than ten atoms.", "run_times": ["r²SCAN and HSE06 on the channel's crystal in our DFT code (8 atoms): 40 s on 16 vCPUs (AMD EPYC).", "melt, quench and vibrations of the glass with PET-MAD, 6 runs (100 atoms): 939 to 1,345 s each on 4 vCPUs (Intel Xeon).", "r²SCAN relaxation of the glass in our DFT code, 6 runs (100 atoms): 107 to 653 s each on 16 vCPUs (AMD EPYC, Intel Xeon).", "levels of the glass in our DFT code, once with HSE06 and twice with dielectric-dependent PBE0, 6 runs (100 atoms): 253 to 316 s each on 16 vCPUs (AMD EPYC).", "melt and quench of the insulator on the channel with PET-MAD, 10 runs (214 atoms): 508 to 1,032 s each on 16 vCPUs (AMD EPYC, Intel Xeon).", "r²SCAN relaxation of the stack in our DFT code, 10 runs (214 atoms): 209 to 1,281 s each on 16 vCPUs (AMD EPYC, Intel Xeon)."]}